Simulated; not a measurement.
{"formula": "Ca2GeBr6", "space_group": "P-31m", "property": "electric field gradients and quadrupole couplings", "method": {"name": "r²SCAN+rVV10", "program": "dft", "known_error": "In our tests on 74 crystals, 83 quadrupole couplings of various elements lay typically 10% from the measured ones, and within 25% four times in five, though small ones can be far off."}, "notes": ["The gradients are for atoms at rest. Vzz is the tensor's principal value of largest size. A coupling is the size of eQVzz/h, for the isotope's tabulated quadrupole moment Q (Stone, IAEA, INDC(NDS)-0833, 2021).", "The remaining notes are on the crystal's structure and ground state.", "The gap of a halide in r²SCAN+rVV10 is typically 25 to 35% too narrow, by our tests."], "values": {"sites": {"Ca": {"Vzz_1e21_V_per_m2": 0.71, "asymmetry": 0.0, "isotope": "43Ca", "quadrupole_coupling_size_MHz": 0.699, "highest_NQR_line_MHz": 0.15}, "Ge": {"Vzz_1e21_V_per_m2": 0.47, "asymmetry": 0.0, "isotope": "73Ge", "quadrupole_coupling_size_MHz": 2.25, "highest_NQR_line_MHz": 0.375}, "Br": {"Vzz_1e21_V_per_m2": 10.5, "asymmetry": 0.19, "Vzz_axis": "towards a neighbouring Ge", "isotope": "79Br", "quadrupole_coupling_size_MHz": 78.4, "highest_NQR_line_MHz": 39.4}}}, "structure": {"cell": {"a": 7.189, "c": 6.266}, "sites": [["Ca", "2c", "1/3", "2/3", 0], ["Ge", "1a", 0, 0, 0], ["Br", "6k", 0.3263, 0, 0.2505]], "relaxed_in": "r²SCAN+rVV10", "starting_structure": "a calculated one from the Alexandria database"}, "ground_state": {"method": "r²SCAN+rVV10", "program": "dft", "energy_above_hull_meV_per_atom": 6, "magnetic_order": "none"}, "notes_on_the_results": {"notes": ["By Löwdin's projections, Br's p orbital along the axis of Vzz holds 1.72 electrons, and the two across it 1.84 each on average. These counts move charge from anions to cations, so they compare only between sites with like neighbours, and to about 0.03 electron. In our tests an imbalance of under 0.2 electron followed the gradient poorly."]}, "run_times": {"this_property": ["r²SCAN+rVV10 single point with electric field gradients (9 atoms, 150 k-points): 15 s on 4 vCPUs (Intel Xeon).", "r²SCAN+rVV10 single point (9 atoms, 150 k-points): 21 s on 4 vCPUs (Intel Xeon).", "Together these used 2.4 vCPU-minutes."]}}